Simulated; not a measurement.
{"material": "amorphous Ga₀.₈Zr₀.₂O₁.₆ on 4H-SiC", "family": "amorphous insulators on GaN and silicon carbide", "design": {"channel": "4H-SiC", "host": "Ga", "guest": "Zr", "share": 0.2, "nitrogen": 0}, "what": "one periodic stack of amorphous Ga₀.₈Zr₀.₂O₁.₆ and 4H-SiC(0001), with two interfaces", "formula": "Ga32Zr8C120H24O76Si120", "method": "Quenched from the melt with the learned potential PET-MAD, and partly relaxed in r²SCAN with the channel's inner planes held. The barriers use this stack's line-up, HSE06 edges for the channel, and dielectric-dependent PBE0 edges for the vibrating glass. The channel is two mirrored halves, whose backs are capped with hydrogen and face each other across a gap.", "check_against_measurements": {"summary": "Barriers for holes were compared with 18 photoemission values from three groups, mostly of simple oxides on GaN. A change of insulator within one group's values was 0.63 eV off, against 1.03 eV for predicting no change, but among the metal oxides alone it was hardly better than predicting no change. Barriers for electrons failed the same check (1.6 eV off, no better than no change), and oxynitrides, the interface's own dipole and the other properties are unchecked.", "properties": {"barrier for holes": {"bar": "missed, with an error in a change of 0.63 eV, where 0.5 was allowed and predicting no change gives 1.03", "least_change_taken_as_resolved": "0.65 eV"}}, "failed": {"barrier for electrons": "an error in a change of 1.63 eV, against a bar of 0.50 and 1.60 for predicting no change"}}, "known_limit": "Against 12 measured cases on GaN and SiC, ten of this method's conduction edges were within about 0.8 eV, as often high as low. MgO's was about 3 eV too low, and that of an oxide of Al and Ti 1.5 eV too high. So a change in the barrier for electrons between insulators was no better than predicting none.", "caveats": ["By our own rule, a cell is partly crystallised if its cations' strongest Bragg peak is over half a perfect crystal's. Glassy ones have 0.15 to 0.4 of it, and some lie between.", "The hybrid's gaps of these glasses can miss those of real films by about 2 eV either way. Silica's is 9.9 eV against a measured 8.9 (Afanas'ev and Stesmans, 2000), and MgO's barriers on GaN are 2.3 eV for holes and 0.1 for electrons, against a measured 1.2 and 2.8 (Supardan and colleagues, 2019)."], "quench_ps": 13.8, "partly_crystallised": false, "strongest_bragg_peak_of_the_cations": 0.266, "barriers_ev": {"electrons": -0.646, "holes": 2.632}, "r2scan_gap_at_one_k_point_ev": 1.526, "largest_force_left_ev_angstrom": 0.131, "structure_from_learned_potential": {"lattice_angstrom": [[9.228, 5.328, 0.0], [-9.228, 5.328, 0.0], [0.0, 0.0, 45.298]], "sites_fractional": [["Si", 0.9938, 0.498, 0.6069], ["Si", 0.1676, 0.832, 0.6058], ["Si", 0.0009, 0.0029, 0.6065], ["Si", 0.1651, 0.3337, 0.6024], ["Si", 0.3338, 0.6708, 0.6038], ["Si", 0.3316, 0.1662, 0.6044], ["Si", 0.5002, 0.5027, 0.6035], ["Si", 0.6653, 0.8344, 0.6057], ["Si", 0.4997, 0.0013, 0.6046], ["Si", 0.6677, 0.3365, 0.6045], ["Si", 0.8328, 0.6738, 0.6058], ["Si", 0.8316, 0.1687, 0.6054], ["C", 0.1628, 0.6636, 0.5916], ["C", 0.3326, 1.0, 0.5911], ["C", 0.1659, 0.1669, 0.5907], ["C", 0.3341, 0.502, 0.5904], ["C", 0.5008, 0.836, 0.5907], ["C", 0.5001, 0.3353, 0.5912], ["C", 0.6651, 0.6685, 0.5909], ["C", 0.8328, 0.0014, 0.5921], ["C", 0.6664, 0.1694, 0.5911], ["C", 0.8325, 0.5044, 0.5919], ["C", 0.0017, 0.8364, 0.5921], ["C", 0.9974, 0.3342, 0.5911], ["Si", 0.1653, 0.6657, 0.5498], ["Si", 0.3329, 0.9996, 0.5496], ["Si", 0.166, 0.1659, 0.5492], ["Si", 0.3338, 0.5005, 0.5489], ["Si", 0.5004, 0.834, 0.5493], ["Si", 0.5002, 0.3338, 0.5492], ["Si", 0.6664, 0.667, 0.5493], ["Si", 0.8332, 0.0002, 0.55], ["Si", 0.6667, 0.1671, 0.5495], ["Si", 0.8336, 0.5011, 0.5499], ["Si", 0.0004, 0.834, 0.5501], ["Si", 0.9991, 0.3335, 0.5495], ["C", 0.1667, 0.5, 0.5356], ["C", 0.3333, 0.8333, 0.5356], ["C", 0.1667, 1.0, 0.5356], ["C", 0.3333, 0.3333, 0.5356], ["C", 0.5, 0.6667, 0.5356], ["C", 0.5, 0.1667, 0.5356], ["C", 0.6667, 0.5, 0.5356], ["C", 0.8333, 0.8333, 0.5356], ["C", 0.6667, 1.0, 0.5356], ["C", 0.8333, 0.3333, 0.5356], ["C", 0.0, 0.6667, 0.5356], ["C", 0.0, 0.1667, 0.5356], ["Si", 0.1667, 0.5, 0.4938], ["Si", 0.3333, 0.8333, 0.4938], ["Si", 0.1667, 1.0, 0.4938], ["Si", 0.3333, 0.3333, 0.4938], ["Si", 0.5, 0.6667, 0.4938], ["Si", 0.5, 0.1667, 0.4938], ["Si", 0.6667, 0.5, 0.4938], ["Si", 0.8333, 0.8333, 0.4938], ["Si", 0.6667, 1.0, 0.4938], ["Si", 0.8333, 0.3333, 0.4938], ["Si", 0.0, 0.6667, 0.4938], ["Si", 0.0, 0.1667, 0.4938], ["C", 0.1667, 0.6667, 0.4799], ["C", 0.3333, 0.0, 0.4799], ["C", 0.1667, 0.1667, 0.4799], ["C", 0.3333, 0.5, 0.4799], ["C", 0.5, 0.8333, 0.4799], ["C", 0.5, 0.3333, 0.4799], ["C", 0.6667, 0.6667, 0.4799], ["C", 0.8333, 0.0, 0.4799], ["C", 0.6667, 0.1667, 0.4799], ["C", 0.8333, 0.5, 0.4799], ["C", 0.0, 0.8333, 0.4799], ["C", 0.0, 0.3333, 0.4799], ["Si", 0.1667, 0.6667, 0.4382], ["Si", 0.3333, 0.0, 0.4382], ["Si", 0.1667, 0.1667, 0.4382], ["Si", 0.3333, 0.5, 0.4382], ["Si", 0.5, 0.8333, 0.4382], ["Si", 0.5, 0.3333, 0.4382], ["Si", 0.6667, 0.6667, 0.4382], ["Si", 0.8333, 0.0, 0.4382], ["Si", 0.6667, 0.1667, 0.4382], ["Si", 0.8333, 0.5, 0.4382], ["Si", 0.0, 0.8333, 0.4382], ["Si", 0.0, 0.3333, 0.4382], ["C", 1.0, 0.5, 0.4245], ["C", 0.1667, 0.8333, 0.4245], ["C", 0.0, 0.0, 0.4245], ["C", 0.1667, 0.3333, 0.4245], ["C", 0.3333, 0.6667, 0.4245], ["C", 0.3333, 0.1667, 0.4245], ["C", 0.5, 0.5, 0.4245], ["C", 0.6667, 0.8333, 0.4245], ["C", 0.5, 1.0, 0.4245], ["C", 0.6667, 0.3333, 0.4245], ["C", 0.8333, 0.6667, 0.4245], ["C", 0.8333, 0.1667, 0.4245], ["Si", 1.0, 0.5, 0.3826], ["Si", 0.1667, 0.8333, 0.3826], ["Si", 0.0, 0.0, 0.3826], ["Si", 0.1667, 0.3333, 0.3826], ["Si", 0.3333, 0.6667, 0.3826], ["Si", 0.3333, 0.1667, 0.3826], ["Si", 0.5, 0.5, 0.3826], ["Si", 0.6667, 0.8333, 0.3826], ["Si", 0.5, 1.0, 0.3826], ["Si", 0.6667, 0.3333, 0.3826], ["Si", 0.8333, 0.6667, 0.3826], ["Si", 0.8333, 0.1667, 0.3826], ["C", 0.1667, 0.6667, 0.3687], ["C", 0.3333, 0.0, 0.3687], ["C", 0.1667, 0.1667, 0.3687], ["C", 0.3333, 0.5, 0.3687], ["C", 0.5, 0.8333, 0.3687], ["C", 0.5, 0.3333, 0.3687], ["C", 0.6667, 0.6667, 0.3687], ["C", 0.8333, 0.0, 0.3687], ["C", 0.6667, 0.1667, 0.3687], ["C", 0.8333, 0.5, 0.3687], ["C", 0.0, 0.8333, 0.3687], ["C", 0.0, 0.3333, 0.3687], ["H", 0.1667, 0.6667, 0.3451], ["H", 0.3333, 0.0, 0.3451], ["H", 0.1667, 0.1667, 0.3451], ["H", 0.3333, 0.5, 0.3451], ["H", 0.5, 0.8333, 0.3451], ["H", 0.5, 0.3333, 0.3451], ["H", 0.6667, 0.6667, 0.3451], ["H", 0.8333, 0.0, 0.3451], ["H", 0.6667, 0.1667, 0.3451], ["H", 0.8333, 0.5, 0.3451], ["H", 0.0, 0.8333, 0.3451], ["H", 0.0, 0.3333, 0.3451], ["Si", 0.0034, 0.5025, 0.9988], ["Si", 0.1678, 0.8362, 0.0008], ["Si", 0.0011, 0.0017, 0.0001], ["Si", 0.1718, 0.339, 0.9997], ["Si", 0.3372, 0.6709, 0.0007], ["Si", 0.3383, 0.1703, 0.0007], ["Si", 0.5032, 0.5048, 0.9993], ["Si", 0.6709, 0.8376, 0.9988], ["Si", 0.5004, 0.0032, 0.0002], ["Si", 0.6718, 0.3367, 0.9993], ["Si", 0.8343, 0.6691, 0.9985], ["Si", 0.8388, 0.1712, 0.9984], ["C", 0.1688, 0.6689, 0.0138], ["C", 0.335, 0.0034, 0.0145], ["C", 0.1704, 0.1705, 0.0135], ["C", 0.3365, 0.5037, 0.0139], ["C", 0.5038, 0.8379, 0.0134], ["C", 0.5048, 0.3374, 0.0131], ["C", 0.6689, 0.6699, 0.0135], ["C", 0.8355, 0.0037, 0.0134], ["C", 0.6694, 0.1691, 0.0132], ["C", 0.836, 0.503, 0.013], ["C", 0.0002, 0.8345, 0.0137], ["C", 0.0044, 0.3366, 0.0135], ["Si", 0.1666, 0.6665, 0.0554], ["Si", 0.3336, 0.0007, 0.0558], ["Si", 0.1671, 0.1673, 0.0554], ["Si", 0.3337, 0.5005, 0.0555], ["Si", 0.501, 0.8343, 0.0553], ["Si", 0.5012, 0.3343, 0.0553], ["Si", 0.6672, 0.6673, 0.0551], ["Si", 0.8335, 0.0007, 0.0551], ["Si", 0.6673, 0.1671, 0.0551], ["Si", 0.8337, 0.5005, 0.055], ["Si", 0.9995, 0.8332, 0.0553], ["Si", 0.0007, 0.3338, 0.0551], ["C", 0.1667, 0.5, 0.0694], ["C", 0.3333, 0.8333, 0.0694], ["C", 0.1667, 1.0, 0.0694], ["C", 0.3333, 0.3333, 0.0694], ["C", 0.5, 0.6667, 0.0694], ["C", 0.5, 0.1667, 0.0694], ["C", 0.6667, 0.5, 0.0694], ["C", 0.8333, 0.8333, 0.0694], ["C", 0.6667, 1.0, 0.0694], ["C", 0.8333, 0.3333, 0.0694], ["C", 0.0, 0.6667, 0.0694], ["C", 0.0, 0.1667, 0.0694], ["Si", 0.1667, 0.5, 0.1112], ["Si", 0.3333, 0.8333, 0.1112], ["Si", 0.1667, 1.0, 0.1112], ["Si", 0.3333, 0.3333, 0.1112], ["Si", 0.5, 0.6667, 0.1112], ["Si", 0.5, 0.1667, 0.1112], ["Si", 0.6667, 0.5, 0.1112], ["Si", 0.8333, 0.8333, 0.1112], ["Si", 0.6667, 1.0, 0.1112], ["Si", 0.8333, 0.3333, 0.1112], ["Si", 0.0, 0.6667, 0.1112], ["Si", 0.0, 0.1667, 0.1112], ["C", 0.1667, 0.6667, 0.1251], ["C", 0.3333, 0.0, 0.1251], ["C", 0.1667, 0.1667, 0.1251], ["C", 0.3333, 0.5, 0.1251], ["C", 0.5, 0.8333, 0.1251], ["C", 0.5, 0.3333, 0.1251], ["C", 0.6667, 0.6667, 0.1251], ["C", 0.8333, 0.0, 0.1251], ["C", 0.6667, 0.1667, 0.1251], ["C", 0.8333, 0.5, 0.1251], ["C", 0.0, 0.8333, 0.1251], ["C", 0.0, 0.3333, 0.1251], ["Si", 0.1667, 0.6667, 0.1668], ["Si", 0.3333, 0.0, 0.1668], ["Si", 0.1667, 0.1667, 0.1668], ["Si", 0.3333, 0.5, 0.1668], ["Si", 0.5, 0.8333, 0.1668], ["Si", 0.5, 0.3333, 0.1668], ["Si", 0.6667, 0.6667, 0.1668], ["Si", 0.8333, 0.0, 0.1668], ["Si", 0.6667, 0.1667, 0.1668], ["Si", 0.8333, 0.5, 0.1668], ["Si", 0.0, 0.8333, 0.1668], ["Si", 0.0, 0.3333, 0.1668], ["C", 1.0, 0.5, 0.1805], ["C", 0.1667, 0.8333, 0.1805], ["C", 0.0, 0.0, 0.1805], ["C", 0.1667, 0.3333, 0.1805], ["C", 0.3333, 0.6667, 0.1805], ["C", 0.3333, 0.1667, 0.1805], ["C", 0.5, 0.5, 0.1805], ["C", 0.6667, 0.8333, 0.1805], ["C", 0.5, 1.0, 0.1805], ["C", 0.6667, 0.3333, 0.1805], ["C", 0.8333, 0.6667, 0.1805], ["C", 0.8333, 0.1667, 0.1805], ["Si", 1.0, 0.5, 0.2223], ["Si", 0.1667, 0.8333, 0.2223], ["Si", 0.0, 0.0, 0.2223], ["Si", 0.1667, 0.3333, 0.2223], ["Si", 0.3333, 0.6667, 0.2223], ["Si", 0.3333, 0.1667, 0.2223], ["Si", 0.5, 0.5, 0.2223], ["Si", 0.6667, 0.8333, 0.2223], ["Si", 0.5, 1.0, 0.2223], ["Si", 0.6667, 0.3333, 0.2223], ["Si", 0.8333, 0.6667, 0.2223], ["Si", 0.8333, 0.1667, 0.2223], ["C", 0.1667, 0.6667, 0.2363], ["C", 0.3333, 0.0, 0.2363], ["C", 0.1667, 0.1667, 0.2363], ["C", 0.3333, 0.5, 0.2363], ["C", 0.5, 0.8333, 0.2363], ["C", 0.5, 0.3333, 0.2363], ["C", 0.6667, 0.6667, 0.2363], ["C", 0.8333, 0.0, 0.2363], ["C", 0.6667, 0.1667, 0.2363], ["C", 0.8333, 0.5, 0.2363], ["C", 0.0, 0.8333, 0.2363], ["C", 0.0, 0.3333, 0.2363], ["H", 0.1667, 0.6667, 0.2599], ["H", 0.3333, 0.0, 0.2599], ["H", 0.1667, 0.1667, 0.2599], ["H", 0.3333, 0.5, 0.2599], ["H", 0.5, 0.8333, 0.2599], ["H", 0.5, 0.3333, 0.2599], ["H", 0.6667, 0.6667, 0.2599], ["H", 0.8333, 0.0, 0.2599], ["H", 0.6667, 0.1667, 0.2599], ["H", 0.8333, 0.5, 0.2599], ["H", 0.0, 0.8333, 0.2599], ["H", 0.0, 0.3333, 0.2599], ["O", 0.7223, 0.0296, 0.8096], ["Ga", 0.8553, 0.3377, 0.942], ["Zr", 0.3736, 0.5319, 0.9317], ["O", 0.2918, 0.7399, 0.7007], ["Ga", 0.8625, 0.4293, 0.8686], ["O", 0.8298, 0.6707, 0.9624], ["O", 0.1903, 0.3408, 0.9626], ["Ga", 0.3186, 0.0695, 0.773], ["O", 0.6641, 0.8256, 0.6417], ["O", 0.3809, 0.6879, 0.7527], ["O", 0.5769, 0.6059, 0.7215], ["O", 0.2193, 0.101, 0.742], ["Ga", 0.1264, 0.0025, 0.8216], ["O", 0.1783, 0.8398, 0.9651], ["Ga", 0.746, 0.7475, 0.9399], ["O", 0.4501, 0.015, 0.6964], ["O", 0.2348, 0.4546, 0.6903], ["Ga", 0.7808, 0.9784, 0.7207], ["O", 0.2364, 0.1665, 0.7978], ["O", 0.97, 0.4761, 0.6429], ["O", 0.2175, 0.916, 0.8019], ["O", 0.2842, 0.6491, 0.9108], ["Ga", 0.611, 0.4538, 0.7172], ["Ga", 0.6073, 0.0555, 0.8868], ["O", 0.3911, 0.3089, 0.8478], ["O", 0.6867, 0.7755, 0.779], ["Zr", 0.7108, 0.7218, 0.6743], ["Ga", 0.8266, 0.9776, 0.7852], ["O", 0.6615, 0.339, 0.6416], ["O", 0.9825, 0.4317, 0.6978], ["O", 0.7169, 0.4371, 0.7469], ["Ga", 0.5907, 0.8643, 0.8317], ["O", 0.8458, 0.126, 0.6938], ["O", 0.341, 0.9121, 0.7546], ["O", 0.1504, 0.3729, 0.7472], ["O", 0.921, 0.0522, 0.7508], ["Ga", 0.3565, 0.1161, 0.7136], ["O", 0.3431, 0.6758, 0.9642], ["O", 0.1695, 0.0915, 0.9129], ["O", 0.6463, 0.0296, 0.741], ["O", 0.8215, 0.6906, 0.6411], ["Ga", 0.3285, 0.5146, 0.6566], ["O", 0.4668, 0.2454, 0.8962], ["O", 0.1019, 0.1749, 0.6967], ["O", 0.8689, 0.8756, 0.6975], ["O", 0.719, 0.4632, 0.8617], ["O", 0.1998, 0.9719, 0.6907], ["Ga", 0.1663, 0.1652, 0.9485], ["Ga", 0.1069, 0.6107, 0.8975], ["O", 0.6677, 0.7337, 0.84], ["Ga", 0.3277, 0.3529, 0.8131], ["O", 0.4361, 0.9827, 0.9086], ["Ga", 0.2871, 0.226, 0.8833], ["Ga", 0.4936, 0.3229, 0.6579], ["O", 0.6347, 0.9097, 0.8721], ["O", 0.999, 0.4964, 0.9631], ["O", 0.8599, 0.8271, 0.9026], ["Zr", 0.311, 0.8234, 0.9374], ["Ga", 0.7229, 0.2096, 0.815], ["O", 0.8287, 0.1776, 0.6418], ["Ga", 0.1155, 0.1942, 0.7385], ["Ga", 0.5197, 0.6328, 0.7588], ["O", 0.9328, 0.9124, 0.8083], ["Ga", 0.4532, 0.8743, 0.7266], ["O", 0.4808, 0.0017, 0.9637], ["Ga", 0.0817, 0.4609, 0.8308], ["Ga", 0.2789, 0.8651, 0.6744], ["O", 0.5775, 0.2658, 0.8096], ["Ga", 0.7775, 0.7198, 0.8094], ["Zr", 0.6482, 0.0675, 0.6751], ["O", 0.4503, 0.306, 0.6971], ["O", 0.4912, 0.4967, 0.6427], ["Zr", 0.2645, 0.7581, 0.7869], ["O", 0.3393, 0.1748, 0.6402], ["O", 0.5839, 0.66, 0.9123], ["O", 0.6755, 0.8389, 0.9629], ["O", 0.0595, 0.5779, 0.8586], ["O", 0.006, 0.0186, 0.642], ["O", 0.3424, 0.175, 0.9635], ["Ga", 0.0522, 0.9981, 0.6797], ["O", 0.8465, 0.1848, 0.9628], ["O", 0.4878, 0.1938, 0.7495], ["Zr", 0.1694, 0.544, 0.7242], ["O", 0.2251, 0.4268, 0.8274], ["O", 0.2857, 0.3738, 0.9045], ["O", 0.4161, 0.7875, 0.8149], ["O", 0.1326, 0.7911, 0.9068], ["O", 0.9383, 0.4397, 0.9064], ["O", 0.6018, 0.1414, 0.8523], ["Zr", 0.5113, 0.1779, 0.9338], ["Ga", 0.8311, 0.4359, 0.6745], ["O", 0.6065, 0.8667, 0.6978], ["O", 0.1724, 0.823, 0.6412], ["O", 0.1383, 0.0253, 0.8611], ["O", 0.6742, 0.3282, 0.9622], ["O", 0.8092, 0.3008, 0.776], ["O", 0.4966, 0.5079, 0.9633], ["O", 0.8005, 0.5715, 0.7967], ["O", 0.698, 0.2025, 0.9143], ["O", 0.4803, 0.47, 0.7843], ["O", 0.0091, 0.0091, 0.9642], ["Ga", 0.9203, 0.5092, 0.7745], ["O", 0.0652, 0.6234, 0.7483], ["Ga", 0.0609, 0.9104, 0.8962], ["Ga", 0.6787, 0.2231, 0.7418], ["Ga", 0.6196, 0.4097, 0.7834], ["O", 0.5068, 0.0011, 0.6405], ["O", 0.8875, 0.3192, 0.8384], ["O", 0.3427, 0.672, 0.6397], ["Zr", 0.0212, 0.2892, 0.6743], ["Ga", 0.6909, 0.7693, 0.8807], ["O", 0.6957, 0.2609, 0.6975], ["Ga", 0.5539, 0.292, 0.855], ["O", 0.0809, 0.5717, 0.8002], ["O", 0.7369, 0.5371, 0.6859], ["O", 0.1712, 0.3457, 0.6385]]}, "structure_after_r2scan": {"lattice_angstrom": [[9.228, 5.328, 0.0], [-9.228, 5.328, 0.0], [0.0, 0.0, 45.298]], "sites_fractional": [["Si", 0.9921, 0.497, 0.6067], ["Si", 0.1666, 0.8301, 0.6059], ["Si", 0.0001, 0.0014, 0.6067], ["Si", 0.163, 0.3315, 0.6021], ["Si", 0.3318, 0.6683, 0.6044], ["Si", 0.3292, 0.1636, 0.6044], ["Si", 0.4987, 0.5001, 0.604], ["Si", 0.6646, 0.8328, 0.6062], ["Si", 0.499, 0.9995, 0.6044], ["Si", 0.666, 0.3334, 0.6044], ["Si", 0.8315, 0.671, 0.6058], ["Si", 0.831, 0.167, 0.6056], ["C", 0.1624, 0.6625, 0.5917], ["C", 0.3315, 0.9983, 0.5912], ["C", 0.1643, 0.165, 0.5906], ["C", 0.333, 0.5003, 0.5909], ["C", 0.4994, 0.8333, 0.5911], ["C", 0.4984, 0.3331, 0.5914], ["C", 0.6636, 0.6666, 0.5914], ["C", 0.8321, 0.9997, 0.5924], ["C", 0.666, 0.1675, 0.5911], ["C", 0.8304, 0.5023, 0.5918], ["C", 0.0006, 0.8348, 0.5924], ["C", 0.9961, 0.3329, 0.5911], ["Si", 0.1654, 0.6655, 0.5498], ["Si", 0.3327, 0.9993, 0.5496], ["Si", 0.1657, 0.1654, 0.5492], ["Si", 0.3338, 0.5005, 0.549], ["Si", 0.5001, 0.8334, 0.5495], ["Si", 0.4999, 0.3335, 0.5493], ["Si", 0.6659, 0.6666, 0.5495], ["Si", 0.8331, 0.9999, 0.5501], ["Si", 0.6668, 0.1668, 0.5494], ["Si", 0.8332, 0.5008, 0.5498], ["Si", 0.0003, 0.8337, 0.5501], ["Si", 0.9987, 0.3332, 0.5494], ["C", 0.1667, 0.5, 0.5356], ["C", 0.3333, 0.8333, 0.5356], ["C", 0.1667, 1.0, 0.5356], ["C", 0.3333, 0.3333, 0.5356], ["C", 0.5, 0.6667, 0.5356], ["C", 0.5, 0.1667, 0.5356], ["C", 0.6667, 0.5, 0.5356], ["C", 0.8333, 0.8333, 0.5356], ["C", 0.6667, 1.0, 0.5356], ["C", 0.8333, 0.3333, 0.5356], ["C", 0.0, 0.6667, 0.5356], ["C", 0.0, 0.1667, 0.5356], ["Si", 0.1667, 0.5, 0.4938], ["Si", 0.3333, 0.8333, 0.4938], ["Si", 0.1667, 1.0, 0.4938], ["Si", 0.3333, 0.3333, 0.4938], ["Si", 0.5, 0.6667, 0.4938], ["Si", 0.5, 0.1667, 0.4938], ["Si", 0.6667, 0.5, 0.4938], ["Si", 0.8333, 0.8333, 0.4938], ["Si", 0.6667, 1.0, 0.4938], ["Si", 0.8333, 0.3333, 0.4938], ["Si", 0.0, 0.6667, 0.4938], ["Si", 0.0, 0.1667, 0.4938], ["C", 0.1667, 0.6667, 0.4799], ["C", 0.3333, 0.0, 0.4799], ["C", 0.1667, 0.1667, 0.4799], ["C", 0.3333, 0.5, 0.4799], ["C", 0.5, 0.8333, 0.4799], ["C", 0.5, 0.3333, 0.4799], ["C", 0.6667, 0.6667, 0.4799], ["C", 0.8333, 0.0, 0.4799], ["C", 0.6667, 0.1667, 0.4799], ["C", 0.8333, 0.5, 0.4799], ["C", 0.0, 0.8333, 0.4799], ["C", 0.0, 0.3333, 0.4799], ["Si", 0.1667, 0.6667, 0.4382], ["Si", 0.3333, 0.0, 0.4382], ["Si", 0.1667, 0.1667, 0.4382], ["Si", 0.3333, 0.5, 0.4382], ["Si", 0.5, 0.8333, 0.4382], ["Si", 0.5, 0.3333, 0.4382], ["Si", 0.6667, 0.6667, 0.4382], ["Si", 0.8333, 0.0, 0.4382], ["Si", 0.6667, 0.1667, 0.4382], ["Si", 0.8333, 0.5, 0.4382], ["Si", 0.0, 0.8333, 0.4382], ["Si", 0.0, 0.3333, 0.4382], ["C", 1.0, 0.5, 0.4245], ["C", 0.1667, 0.8333, 0.4245], ["C", 0.0, 0.0, 0.4245], ["C", 0.1667, 0.3333, 0.4245], ["C", 0.3333, 0.6667, 0.4245], ["C", 0.3333, 0.1667, 0.4245], ["C", 0.5, 0.5, 0.4245], ["C", 0.6667, 0.8333, 0.4245], ["C", 0.5, 1.0, 0.4245], ["C", 0.6667, 0.3333, 0.4245], ["C", 0.8333, 0.6667, 0.4245], ["C", 0.8333, 0.1667, 0.4245], ["Si", 1.0, 0.5, 0.3826], ["Si", 0.1667, 0.8333, 0.3826], ["Si", 0.0, 0.0, 0.3826], ["Si", 0.1667, 0.3333, 0.3826], ["Si", 0.3333, 0.6667, 0.3826], ["Si", 0.3333, 0.1667, 0.3826], ["Si", 0.5, 0.5, 0.3826], ["Si", 0.6667, 0.8333, 0.3826], ["Si", 0.5, 1.0, 0.3826], ["Si", 0.6667, 0.3333, 0.3826], ["Si", 0.8333, 0.6667, 0.3826], ["Si", 0.8333, 0.1667, 0.3826], ["C", 0.1667, 0.6667, 0.3687], ["C", 0.3333, 0.0, 0.3687], ["C", 0.1667, 0.1667, 0.3687], ["C", 0.3333, 0.5, 0.3687], ["C", 0.5, 0.8333, 0.3687], ["C", 0.5, 0.3333, 0.3687], ["C", 0.6667, 0.6667, 0.3687], ["C", 0.8333, 0.0, 0.3687], ["C", 0.6667, 0.1667, 0.3687], ["C", 0.8333, 0.5, 0.3687], ["C", 0.0, 0.8333, 0.3687], ["C", 0.0, 0.3333, 0.3687], ["H", 0.1667, 0.6667, 0.3451], ["H", 0.3333, 0.0, 0.3451], ["H", 0.1667, 0.1667, 0.3451], ["H", 0.3333, 0.5, 0.3451], ["H", 0.5, 0.8333, 0.3451], ["H", 0.5, 0.3333, 0.3451], ["H", 0.6667, 0.6667, 0.3451], ["H", 0.8333, 0.0, 0.3451], ["H", 0.6667, 0.1667, 0.3451], ["H", 0.8333, 0.5, 0.3451], ["H", 0.0, 0.8333, 0.3451], ["H", 0.0, 0.3333, 0.3451], ["Si", 0.0007, 0.4976, 0.9987], ["Si", 0.166, 0.8327, 0.0008], ["Si", 0.0019, 0.0018, 0.9995], ["Si", 0.1702, 0.3343, 0.0007], ["Si", 0.3352, 0.6654, 0.0012], ["Si", 0.3362, 0.1675, 0.0005], ["Si", 0.5035, 0.5032, 0.0002], ["Si", 0.6696, 0.8338, 0.999], ["Si", 0.4969, 0.9968, 0.0005], ["Si", 0.6688, 0.3314, 0.9992], ["Si", 0.833, 0.6649, 0.999], ["Si", 0.8366, 0.1662, 0.9991], ["C", 0.167, 0.6651, 0.0136], ["C", 0.3331, 0.0004, 0.0144], ["C", 0.1698, 0.1675, 0.014], ["C", 0.3358, 0.5002, 0.0143], ["C", 0.5018, 0.8332, 0.0135], ["C", 0.5035, 0.3349, 0.0129], ["C", 0.6686, 0.6674, 0.0139], ["C", 0.8346, 0.0, 0.0133], ["C", 0.6666, 0.1644, 0.0131], ["C", 0.8341, 0.4985, 0.0129], ["C", 0.9992, 0.8326, 0.0132], ["C", 0.0028, 0.3331, 0.0137], ["Si", 0.1662, 0.6658, 0.0554], ["Si", 0.3331, 0.0002, 0.0558], ["Si", 0.167, 0.1666, 0.0556], ["Si", 0.3336, 0.5, 0.0558], ["Si", 0.5007, 0.8335, 0.0554], ["Si", 0.501, 0.3338, 0.0553], ["Si", 0.6672, 0.667, 0.0554], ["Si", 0.8334, 0.9999, 0.0551], ["Si", 0.6666, 0.1661, 0.0551], ["Si", 0.8332, 0.4995, 0.055], ["Si", 0.9994, 0.833, 0.0551], ["Si", 0.0005, 0.3332, 0.0553], ["C", 0.1667, 0.5, 0.0694], ["C", 0.3333, 0.8333, 0.0694], ["C", 0.1667, 1.0, 0.0694], ["C", 0.3333, 0.3333, 0.0694], ["C", 0.5, 0.6667, 0.0694], ["C", 0.5, 0.1667, 0.0694], ["C", 0.6667, 0.5, 0.0694], ["C", 0.8333, 0.8333, 0.0694], ["C", 0.6667, 1.0, 0.0694], ["C", 0.8333, 0.3333, 0.0694], ["C", 0.0, 0.6667, 0.0694], ["C", 0.0, 0.1667, 0.0694], ["Si", 0.1667, 0.5, 0.1112], ["Si", 0.3333, 0.8333, 0.1112], ["Si", 0.1667, 1.0, 0.1112], ["Si", 0.3333, 0.3333, 0.1112], ["Si", 0.5, 0.6667, 0.1112], ["Si", 0.5, 0.1667, 0.1112], ["Si", 0.6667, 0.5, 0.1112], ["Si", 0.8333, 0.8333, 0.1112], ["Si", 0.6667, 1.0, 0.1112], ["Si", 0.8333, 0.3333, 0.1112], ["Si", 0.0, 0.6667, 0.1112], ["Si", 0.0, 0.1667, 0.1112], ["C", 0.1667, 0.6667, 0.1251], ["C", 0.3333, 0.0, 0.1251], ["C", 0.1667, 0.1667, 0.1251], ["C", 0.3333, 0.5, 0.1251], ["C", 0.5, 0.8333, 0.1251], ["C", 0.5, 0.3333, 0.1251], ["C", 0.6667, 0.6667, 0.1251], ["C", 0.8333, 0.0, 0.1251], ["C", 0.6667, 0.1667, 0.1251], ["C", 0.8333, 0.5, 0.1251], ["C", 0.0, 0.8333, 0.1251], ["C", 0.0, 0.3333, 0.1251], ["Si", 0.1667, 0.6667, 0.1668], ["Si", 0.3333, 0.0, 0.1668], ["Si", 0.1667, 0.1667, 0.1668], ["Si", 0.3333, 0.5, 0.1668], ["Si", 0.5, 0.8333, 0.1668], ["Si", 0.5, 0.3333, 0.1668], ["Si", 0.6667, 0.6667, 0.1668], ["Si", 0.8333, 0.0, 0.1668], ["Si", 0.6667, 0.1667, 0.1668], ["Si", 0.8333, 0.5, 0.1668], ["Si", 0.0, 0.8333, 0.1668], ["Si", 0.0, 0.3333, 0.1668], ["C", 1.0, 0.5, 0.1805], ["C", 0.1667, 0.8333, 0.1805], ["C", 0.0, 0.0, 0.1805], ["C", 0.1667, 0.3333, 0.1805], ["C", 0.3333, 0.6667, 0.1805], ["C", 0.3333, 0.1667, 0.1805], ["C", 0.5, 0.5, 0.1805], ["C", 0.6667, 0.8333, 0.1805], ["C", 0.5, 1.0, 0.1805], ["C", 0.6667, 0.3333, 0.1805], ["C", 0.8333, 0.6667, 0.1805], ["C", 0.8333, 0.1667, 0.1805], ["Si", 1.0, 0.5, 0.2223], ["Si", 0.1667, 0.8333, 0.2223], ["Si", 0.0, 0.0, 0.2223], ["Si", 0.1667, 0.3333, 0.2223], ["Si", 0.3333, 0.6667, 0.2223], ["Si", 0.3333, 0.1667, 0.2223], ["Si", 0.5, 0.5, 0.2223], ["Si", 0.6667, 0.8333, 0.2223], ["Si", 0.5, 1.0, 0.2223], ["Si", 0.6667, 0.3333, 0.2223], ["Si", 0.8333, 0.6667, 0.2223], ["Si", 0.8333, 0.1667, 0.2223], ["C", 0.1667, 0.6667, 0.2363], ["C", 0.3333, 0.0, 0.2363], ["C", 0.1667, 0.1667, 0.2363], ["C", 0.3333, 0.5, 0.2363], ["C", 0.5, 0.8333, 0.2363], ["C", 0.5, 0.3333, 0.2363], ["C", 0.6667, 0.6667, 0.2363], ["C", 0.8333, 0.0, 0.2363], ["C", 0.6667, 0.1667, 0.2363], ["C", 0.8333, 0.5, 0.2363], ["C", 0.0, 0.8333, 0.2363], ["C", 0.0, 0.3333, 0.2363], ["H", 0.1667, 0.6667, 0.2599], ["H", 0.3333, 0.0, 0.2599], ["H", 0.1667, 0.1667, 0.2599], ["H", 0.3333, 0.5, 0.2599], ["H", 0.5, 0.8333, 0.2599], ["H", 0.5, 0.3333, 0.2599], ["H", 0.6667, 0.6667, 0.2599], ["H", 0.8333, 0.0, 0.2599], ["H", 0.6667, 0.1667, 0.2599], ["H", 0.8333, 0.5, 0.2599], ["H", 0.0, 0.8333, 0.2599], ["H", 0.0, 0.3333, 0.2599], ["O", 0.7081, 0.9914, 0.8099], ["Ga", 0.845, 0.3229, 0.943], ["Zr", 0.3505, 0.5019, 0.9333], ["O", 0.2785, 0.7085, 0.7008], ["Ga", 0.8459, 0.391, 0.8684], ["O", 0.8221, 0.6573, 0.963], ["O", 0.1934, 0.3374, 0.9639], ["Ga", 0.3057, 0.03, 0.7732], ["O", 0.663, 0.8255, 0.6426], ["O", 0.3676, 0.6509, 0.7525], ["O", 0.5718, 0.5769, 0.7223], ["O", 0.2161, 0.0737, 0.7425], ["Ga", 0.1106, 0.9611, 0.8222], ["O", 0.1737, 0.8315, 0.9649], ["Ga", 0.6986, 0.6952, 0.9433], ["O", 0.4436, 0.9829, 0.697], ["O", 0.2365, 0.4257, 0.6911], ["Ga", 0.7728, 0.9465, 0.7206], ["O", 0.2212, 0.1253, 0.7985], ["O", 0.9672, 0.4793, 0.6424], ["O", 0.2025, 0.8764, 0.802], ["O", 0.2645, 0.6114, 0.9113], ["Ga", 0.6145, 0.4326, 0.7166], ["Ga", 0.5938, 0.0238, 0.8877], ["O", 0.3715, 0.2717, 0.8485], ["O", 0.6687, 0.7361, 0.7801], ["Zr", 0.7003, 0.7011, 0.6737], ["Ga", 0.811, 0.9366, 0.7856], ["O", 0.6569, 0.3306, 0.6415], ["O", 0.9781, 0.3965, 0.6954], ["O", 0.7088, 0.4032, 0.7468], ["Ga", 0.5763, 0.8283, 0.8324], ["O", 0.8377, 0.0902, 0.693], ["O", 0.3316, 0.8758, 0.7554], ["O", 0.1331, 0.336, 0.7471], ["O", 0.9091, 0.0142, 0.7514], ["Ga", 0.3534, 0.0919, 0.7136], ["O", 0.3368, 0.6604, 0.9643], ["O", 0.17, 0.0431, 0.9148], ["O", 0.6379, 0.9962, 0.7408], ["O", 0.8191, 0.686, 0.6413], ["Ga", 0.3192, 0.506, 0.6572], ["O", 0.4566, 0.2118, 0.8953], ["O", 0.0965, 0.1425, 0.6979], ["O", 0.8641, 0.8479, 0.6969], ["O", 0.7041, 0.4271, 0.8608], ["O", 0.1941, 0.9453, 0.6916], ["Ga", 0.171, 0.1627, 0.9451], ["Ga", 0.0905, 0.577, 0.8972], ["O", 0.6524, 0.6978, 0.8409], ["Ga", 0.311, 0.3128, 0.8132], ["O", 0.4228, 0.951, 0.909], ["Ga", 0.2712, 0.178, 0.8842], ["Ga", 0.4888, 0.3124, 0.658], ["O", 0.6201, 0.8766, 0.8726], ["O", 0.9932, 0.4866, 0.9629], ["O", 0.84, 0.7898, 0.9034], ["Zr", 0.2943, 0.7972, 0.9376], ["Ga", 0.706, 0.1703, 0.8152], ["O", 0.8286, 0.172, 0.6423], ["Ga", 0.1042, 0.1583, 0.7394], ["Ga", 0.5049, 0.5948, 0.7591], ["O", 0.9168, 0.8714, 0.8087], ["Ga", 0.4428, 0.8406, 0.7266], ["O", 0.4712, 0.9848, 0.9639], ["Ga", 0.0632, 0.4222, 0.83], ["Ga", 0.2697, 0.8369, 0.6746], ["O", 0.5605, 0.2271, 0.8097], ["Ga", 0.7589, 0.6789, 0.8102], ["Zr", 0.6415, 0.0372, 0.6745], ["O", 0.4523, 0.2816, 0.6974], ["O", 0.4891, 0.4923, 0.644], ["Zr", 0.2509, 0.719, 0.7874], ["O", 0.3323, 0.1699, 0.6404], ["O", 0.5576, 0.6254, 0.9121], ["O", 0.6687, 0.8269, 0.963], ["O", 0.0443, 0.5376, 0.8585], ["O", 0.0063, 0.0198, 0.6428], ["O", 0.3441, 0.1737, 0.9632], ["Ga", 0.0468, 0.9686, 0.6788], ["O", 0.8428, 0.1749, 0.9634], ["O", 0.4806, 0.1591, 0.7504], ["Zr", 0.1582, 0.5089, 0.7238], ["O", 0.2078, 0.3912, 0.8246], ["O", 0.2583, 0.3121, 0.9109], ["O", 0.4011, 0.7508, 0.8158], ["O", 0.115, 0.7537, 0.9071], ["O", 0.9212, 0.4095, 0.9064], ["O", 0.5876, 0.1053, 0.8525], ["Zr", 0.5017, 0.1532, 0.9345], ["Ga", 0.8259, 0.4088, 0.6728], ["O", 0.5966, 0.8301, 0.6982], ["O", 0.1698, 0.8209, 0.6414], ["O", 0.1172, 0.9857, 0.8619], ["O", 0.6668, 0.3143, 0.9618], ["O", 0.7945, 0.2646, 0.7763], ["O", 0.5047, 0.5149, 0.9636], ["O", 0.78, 0.5311, 0.7966], ["O", 0.6848, 0.1736, 0.9147], ["O", 0.4632, 0.4294, 0.784], ["O", 0.0149, 0.0184, 0.9639], ["Ga", 0.903, 0.4747, 0.774], ["O", 0.0499, 0.5829, 0.7478], ["Ga", 0.0381, 0.8709, 0.8981], ["Ga", 0.6709, 0.1893, 0.7413], ["Ga", 0.6004, 0.3661, 0.7824], ["O", 0.5068, 0.9984, 0.6403], ["O", 0.8713, 0.2798, 0.8385], ["O", 0.3368, 0.6661, 0.6407], ["Zr", 0.0192, 0.2518, 0.674], ["Ga", 0.6765, 0.7374, 0.8817], ["O", 0.6919, 0.2311, 0.697], ["Ga", 0.5376, 0.2558, 0.8548], ["O", 0.0622, 0.5383, 0.8003], ["O", 0.738, 0.5175, 0.6856], ["O", 0.1672, 0.3401, 0.6383]]}, "definitions": "The barrier for holes is the channel's valence edge less the insulator's, and that for electrons is the insulator's conduction edge less the channel's. By our own rule, the glass's valence edge passes over one filled level for every 20 anions, which in oxides usually puts it 0.2 to 0.7 eV under the highest, and with nitrogen can put it further. Its conduction edge passes over up to as many empty levels that are spread over fewer than ten atoms.", "run_times": ["r²SCAN and HSE06 on the channel's crystal (8 atoms): 8 s on 16 vCPUs (Intel Xeon).", "melt, quench and vibrations of the glass with PET-MAD, 6 runs (117 atoms): 2,547 to 2,969 s each on 4 vCPUs (AMD EPYC).", "r²SCAN relaxation of the glass in the DFT code, 6 runs (117 atoms): 190 to 483 s each on 16 vCPUs (AMD EPYC, Intel Xeon).", "levels of the glass in the DFT code, once with HSE06 and twice with dielectric-dependent PBE0, 6 runs (117 atoms): 322 to 690 s each on 16 vCPUs (AMD EPYC, Intel Xeon).", "melt and quench of the insulator on the channel with PET-MAD, 10 runs (284 atoms): 538 to 1,814 s each on 16 vCPUs (AMD EPYC, Intel Xeon).", "r²SCAN relaxation of the stack in the DFT code, 10 runs (380 atoms): 202 to 632 s each on 16 vCPUs (Intel Xeon)."]}